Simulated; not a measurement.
{"formula": "BaPtCuGa", "space_group": "R3m", "property": "relaxed structure and formation energy", "method": {"name": "r²SCAN", "program": "our DFT code", "known_error": "On alloys and other crystals with few anions or none in our tests, it missed measured formation enthalpies by 0.05 eV per atom and volumes by 1.5% on average. Its competing phases and elements may have used any of our builds. Put on one zero, their energies agreed within 0.13 meV per atom in nine of ten, but about one magnetic run in fifty ended in another state."}, "notes": ["A learned potential took the relaxation's first steps, and DFT finished it. No distortion of lower symmetry was looked for, except any that an order of spins or orbitals brings, so the crystal may be unstable against one.", "The values with spin–orbit coupling rest on a further run, with no atom moved. All the others leave it out. In our tests on six compounds, our DFT code and VASP differed by 0.01 eV per atom on average in the coupling's effect on the formation energy.", "The hull is built from a list of measured and predicted phases of these elements, in the same method. Most of those were relaxed by a learned potential and then loosely by DFT, which in a few left the potential's cell as it was.", "In our tests the cohesive energies of 22 transition metals missed by 0.4 eV per atom on average, and a compound carries its elements' errors in proportion.", "The states at the Fermi level are averaged over about 0.1 eV.", "The formation energy is relative to bcc Ba, fcc Pt, fcc Cu and α-Ga.", "Our list of phases has no other structure of this formula, so none was compared."], "structure": {"cell": {"a": 4.377, "c": 16.879}, "sites": [["Ba", "3a", 0, 0, 0], ["Pt", "3a", 0, 0, 0.1921], ["Cu", "3a", 0, 0, 0.8145], ["Ga", "3a", 0, 0, 0.5096]], "relaxed_in": "r²SCAN", "before_relaxation": {"source": "a calculated one from the Alexandria database", "space_group": "R3m", "cell": {"a": 4.43, "c": 16.962}, "sites": [["Ba", "3a", 0, 0, 0], ["Pt", "3a", 0, 0, 0.1926], ["Cu", "3a", 0, 0, 0.8133], ["Ga", "3a", 0, 0, 0.5111]]}}, "values": {"formation_energy_eV_per_atom": -0.608, "energy_above_hull_meV_per_atom": 82, "cohesive_energy_eV_per_atom": 4.22, "band_gap_eV": 0.0, "states_at_fermi_level_per_eV_per_atom": 0.55, "unenhanced_sommerfeld_coefficient_mJ_per_K2_per_mol_of_atoms": 1.29, "density_g_per_cm3": 8.28, "volume_Å3_per_atom": 23.34, "magnetic_order": "none", "formation_energy_with_spin_orbit_eV_per_atom": -0.595, "band_gap_with_spin_orbit_eV": 0.0, "states_at_fermi_level_with_spin_orbit_per_eV_per_atom": 0.52, "dimensions_of_bonding": 3, "is_polar": true, "nearest_neighbours_Å": {"Pt–Ga": 2.54, "Cu–Ga": 2.57, "Ba–Cu": 3.13}, "neighbours": {"Ba": "4 Cu (1 at 3.13 and 3 at 3.55 Å), 4 Pt (1 at 3.24 and 3 at 3.47 Å) and 6 Ga (3 at 3.66 and 3 at 3.90 Å)", "Pt": "3 Ga at 2.54 Å, 3 Cu at 2.64 Å and 4 Ba (1 at 3.24 and 3 at 3.47 Å)", "Cu": "3 Ga at 2.57 Å, 3 Pt at 2.64 Å and 4 Ba (1 at 3.13 and 3 at 3.55 Å)", "Ga": "3 Pt at 2.54 Å, 3 Cu at 2.57 Å and 6 Ba (3 at 3.66 and 3 at 3.90 Å)"}, "lowest_mixture_of_other_formulas": [{"formula": "BaPtGa", "space_group": "P2_13", "share_of_atoms": 0.75, "formation_energy_eV_per_atom": -0.92, "structure_is_from": "OQMD"}, {"formula": "Cu", "share_of_atoms": 0.25}], "energy_above_that_mixture_meV_per_atom": 82}, "notes_on_the_results": {"notes": ["No lower state came from starting with parallel spins."]}, "run_times": {"relaxation_and_ground_state": ["The learned potential PET-MAD, first guess at the structure, which DFT may not use (4 atoms): 15 s on 4 vCPUs (AMD EPYC).", "Our DFT code, r²SCAN single point, 4 runs (4 atoms): from 9 s (108 k-points, spin-polarised) to 13 s (320 k-points, spin-polarised, light settings) on 4 vCPUs (AMD EPYC), summing to 44 s.", "Our DFT code, r²SCAN relaxation (4 atoms, 500 k-points, 5 steps): 25 s on 4 vCPUs (AMD EPYC).", "Our DFT code, r²SCAN relaxation (4 atoms, 2,560 k-points, 6 steps): 24 s on 16 vCPUs (AMD EPYC).", "Our DFT code, r²SCAN single point with band energies (4 atoms, 675 k-points, bands at 264 k-points): 27 s on 4 vCPUs (AMD EPYC).", "Our DFT code, r²SCAN single point with density of states (4 atoms, 1,568 k-points): 30 s on 4 vCPUs (AMD EPYC).", "Our DFT code, r²SCAN+SOC single point with density of states (4 atoms, 1,568 k-points): 27 s on 16 vCPUs (AMD EPYC).", "Together these used 23 vCPU-minutes."]}}